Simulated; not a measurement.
{"series": "N going under Rh(100)", "what_changes": "the coverage", "about": "These values are gathered from the members' own records, and the series may have further members that aren't given here. A pair of members is compared in the methods that have both. The methods disagree on it if two put it in opposite orders, each by more than any stated margin, and it's otherwise too close to tell if one is within that margin. Signs are counted likewise. A percentage is null where the mean size is within the margin. Agreement between methods doesn't show that they're right.", "quantities": [{"quantity": "the shallow state's energy over that on the face, in eV", "methods_and_checks": ["Plane-wave PAW DFT in VASP 6.6.1, with its usual datasets at 450 eV. rev-vdW-DF2 made the structures, from the proposals of the learned potential PET-MAD. RPBE, BEEF-vdW and r²SCAN+rVV10 are single points on those, with all lengths scaled to each one's own lattice. The face is an ideal one, in a small cell with no other defect, and energies are electronic unless they say otherwise. The shallow zone is the first 2 to 3 Å under the face, and the deep one the next as many. The values are for one atom going under, while any others stay on the face. Our check against measurements, mostly quoted ones, had only lone atoms in pure metals, with no halogen and only two on a lattice site. It added the interstitials' zero-point energies. For the deepest H's energy against the enthalpy of solution in the bulk, in 14 cases (H), rev-vdW-DF2 was off by a mean 0.11 eV (24% of their mean size), and by 21% in the changes between them, which met our mark. The first figure is 42% in RPBE, 52% in BEEF-vdW and 23% in r²SCAN+rVV10. For the face's state against the deepest, beside the enthalpy of segregation, in 15 cases (C, S, Si and H), rev-vdW-DF2 was off by a mean 0.29 eV (23% of their mean size), and by 56% in the changes between them, which missed our mark. The first figure is 25% in RPBE, 25% in BEEF-vdW and 30% in r²SCAN+rVV10. Those on a lattice site were off by 0.70 eV (50%) and 0.75 eV (79%), against measurements that we had marked beforehand as weak. For the barriers against measured ones, most of which are of diffusion in the bulk and were set beside the inner hop's, in 15 cases (C, H, N and O), rev-vdW-DF2 was off by a mean 0.24 eV (18% of their mean size), and by 34% in the changes between them, which missed our mark. The first figure is 17% in RPBE, 19% in BEEF-vdW and 19% in r²SCAN+rVV10."], "members": [{"member": "1.7 on each nm²", "rev-vdW-DF2": 1.58, "RPBE": 1.5, "BEEF-vdW": 1.37, "r²SCAN+rVV10": 1.61}, {"member": "5.2 on each nm²", "rev-vdW-DF2": 1.37, "RPBE": 1.27, "BEEF-vdW": 1.15, "r²SCAN+rVV10": 1.37}, {"member": "10.4 on each nm²", "note": "The state on the face isn't the lowest that was found. A structure with two guests bonded lies 1.37 eV lower, in rev-vdW-DF2 on the structures' mesh, and such structures weren't sought for themselves. The shallow state has a whole plane of the film shifted sideways by 0.3 Å, so its energy may depend on the slab's size. The shallow state isn't the lowest that was found. A structure with one of the layer's guests under the face lies 0.11 eV lower, in rev-vdW-DF2 on the structures' mesh, and such structures weren't sought for themselves. The top before the shallow state may be too high, as another route couldn't be settled in DFT. Its proposed saddle didn't converge. The top before the deep state has a whole plane of the film shifted sideways by 0.3 Å, so its energy may depend on the slab's size.", "rev-vdW-DF2": 0.25, "RPBE": 0.38, "BEEF-vdW": 0.27, "r²SCAN+rVV10": 0.24}], "agreement": {"margin": 0.05, "all methods": {"on_each_member's_sign": {"agree": 3, "disagree": 0}, "on_each_pair's_order": {"agree": 3, "disagree": 0}}, "RPBE against rev-vdW-DF2": {"on_each_member's_sign": {"agree": 3, "disagree": 0}, "on_each_pair's_order": {"agree": 3, "disagree": 0}, "mean_difference": -0.0167, "mean_absolute_difference_as_percent_of_the_mean_size": 9.7, "mean_absolute_difference_in_changes_between_members_as_percent_of_their_mean_size": 17.3}, "BEEF-vdW against rev-vdW-DF2": {"on_each_member's_sign": {"agree": 3, "disagree": 0}, "on_each_pair's_order": {"agree": 3, "disagree": 0}, "mean_difference": -0.137, "mean_absolute_difference_as_percent_of_the_mean_size": 14.1, "mean_absolute_difference_in_changes_between_members_as_percent_of_their_mean_size": 18.0}, "r²SCAN+rVV10 against rev-vdW-DF2": {"on_each_member's_sign": {"agree": 3, "disagree": 0}, "on_each_pair's_order": {"agree": 3, "disagree": 0}, "mean_difference": 0.00667, "mean_absolute_difference_as_percent_of_the_mean_size": 1.3, "mean_absolute_difference_in_changes_between_members_as_percent_of_their_mean_size": 3.0}}}, {"quantity": "the deep state's energy over that on the face, in eV", "methods_and_checks": ["Plane-wave PAW DFT in VASP 6.6.1, with its usual datasets at 450 eV. rev-vdW-DF2 made the structures, from the proposals of the learned potential PET-MAD. RPBE, BEEF-vdW and r²SCAN+rVV10 are single points on those, with all lengths scaled to each one's own lattice. The face is an ideal one, in a small cell with no other defect, and energies are electronic unless they say otherwise. The shallow zone is the first 2 to 3 Å under the face, and the deep one the next as many. The values are for one atom going under, while any others stay on the face. Our check against measurements, mostly quoted ones, had only lone atoms in pure metals, with no halogen and only two on a lattice site. It added the interstitials' zero-point energies. For the deepest H's energy against the enthalpy of solution in the bulk, in 14 cases (H), rev-vdW-DF2 was off by a mean 0.11 eV (24% of their mean size), and by 21% in the changes between them, which met our mark. The first figure is 42% in RPBE, 52% in BEEF-vdW and 23% in r²SCAN+rVV10. For the face's state against the deepest, beside the enthalpy of segregation, in 15 cases (C, S, Si and H), rev-vdW-DF2 was off by a mean 0.29 eV (23% of their mean size), and by 56% in the changes between them, which missed our mark. The first figure is 25% in RPBE, 25% in BEEF-vdW and 30% in r²SCAN+rVV10. Those on a lattice site were off by 0.70 eV (50%) and 0.75 eV (79%), against measurements that we had marked beforehand as weak. For the barriers against measured ones, most of which are of diffusion in the bulk and were set beside the inner hop's, in 15 cases (C, H, N and O), rev-vdW-DF2 was off by a mean 0.24 eV (18% of their mean size), and by 34% in the changes between them, which missed our mark. The first figure is 17% in RPBE, 19% in BEEF-vdW and 19% in r²SCAN+rVV10."], "members": [{"member": "1.7 on each nm²", "rev-vdW-DF2": 2.14, "RPBE": 2.09, "BEEF-vdW": 2.0, "r²SCAN+rVV10": 2.27}, {"member": "5.2 on each nm²", "rev-vdW-DF2": 2.08, "RPBE": 2.03, "BEEF-vdW": 1.93, "r²SCAN+rVV10": 2.2}, {"member": "10.4 on each nm²", "note": "The state on the face isn't the lowest that was found. A structure with two guests bonded lies 1.37 eV lower, in rev-vdW-DF2 on the structures' mesh, and such structures weren't sought for themselves. The shallow state has a whole plane of the film shifted sideways by 0.3 Å, so its energy may depend on the slab's size. The shallow state isn't the lowest that was found. A structure with one of the layer's guests under the face lies 0.11 eV lower, in rev-vdW-DF2 on the structures' mesh, and such structures weren't sought for themselves. The top before the shallow state may be too high, as another route couldn't be settled in DFT. Its proposed saddle didn't converge. The top before the deep state has a whole plane of the film shifted sideways by 0.3 Å, so its energy may depend on the slab's size.", "rev-vdW-DF2": 0.34, "RPBE": 0.47, "BEEF-vdW": 0.36, "r²SCAN+rVV10": 0.36}], "agreement": {"margin": 0.05, "all methods": {"on_each_member's_sign": {"agree": 3, "disagree": 0}, "on_each_pair's_order": {"agree": 3, "disagree": 0}}, "RPBE against rev-vdW-DF2": {"on_each_member's_sign": {"agree": 3, "disagree": 0}, "on_each_pair's_order": {"agree": 3, "disagree": 0}, "mean_difference": 0.01, "mean_absolute_difference_as_percent_of_the_mean_size": 5.0, "mean_absolute_difference_in_changes_between_members_as_percent_of_their_mean_size": 10.0}, "BEEF-vdW against rev-vdW-DF2": {"on_each_member's_sign": {"agree": 3, "disagree": 0}, "on_each_pair's_order": {"agree": 3, "disagree": 0}, "mean_difference": -0.09, "mean_absolute_difference_as_percent_of_the_mean_size": 6.8, "mean_absolute_difference_in_changes_between_members_as_percent_of_their_mean_size": 9.4}, "r²SCAN+rVV10 against rev-vdW-DF2": {"on_each_member's_sign": {"agree": 3, "disagree": 0}, "on_each_pair's_order": {"agree": 3, "disagree": 0}, "mean_difference": 0.09, "mean_absolute_difference_as_percent_of_the_mean_size": 5.9, "mean_absolute_difference_in_changes_between_members_as_percent_of_their_mean_size": 6.1}}}, {"quantity": "the barrier from the face to the shallow state, in eV", "methods_and_checks": ["Plane-wave PAW DFT in VASP 6.6.1, with its usual datasets at 450 eV. rev-vdW-DF2 made the structures, from the proposals of the learned potential PET-MAD. RPBE, BEEF-vdW and r²SCAN+rVV10 are single points on those, with all lengths scaled to each one's own lattice. The face is an ideal one, in a small cell with no other defect, and energies are electronic unless they say otherwise. The shallow zone is the first 2 to 3 Å under the face, and the deep one the next as many. The values are for one atom going under, while any others stay on the face. Our check against measurements, mostly quoted ones, had only lone atoms in pure metals, with no halogen and only two on a lattice site. It added the interstitials' zero-point energies. For the deepest H's energy against the enthalpy of solution in the bulk, in 14 cases (H), rev-vdW-DF2 was off by a mean 0.11 eV (24% of their mean size), and by 21% in the changes between them, which met our mark. The first figure is 42% in RPBE, 52% in BEEF-vdW and 23% in r²SCAN+rVV10. For the face's state against the deepest, beside the enthalpy of segregation, in 15 cases (C, S, Si and H), rev-vdW-DF2 was off by a mean 0.29 eV (23% of their mean size), and by 56% in the changes between them, which missed our mark. The first figure is 25% in RPBE, 25% in BEEF-vdW and 30% in r²SCAN+rVV10. Those on a lattice site were off by 0.70 eV (50%) and 0.75 eV (79%), against measurements that we had marked beforehand as weak. For the barriers against measured ones, most of which are of diffusion in the bulk and were set beside the inner hop's, in 15 cases (C, H, N and O), rev-vdW-DF2 was off by a mean 0.24 eV (18% of their mean size), and by 34% in the changes between them, which missed our mark. The first figure is 17% in RPBE, 19% in BEEF-vdW and 19% in r²SCAN+rVV10."], "members": [{"member": "1.7 on each nm²", "rev-vdW-DF2": 1.68, "RPBE": 1.57, "BEEF-vdW": 1.49, "r²SCAN+rVV10": 1.7}, {"member": "5.2 on each nm²", "rev-vdW-DF2": 1.5, "RPBE": 1.38, "BEEF-vdW": 1.29, "r²SCAN+rVV10": 1.49}, {"member": "10.4 on each nm²", "note": "The state on the face isn't the lowest that was found. A structure with two guests bonded lies 1.37 eV lower, in rev-vdW-DF2 on the structures' mesh, and such structures weren't sought for themselves. The shallow state has a whole plane of the film shifted sideways by 0.3 Å, so its energy may depend on the slab's size. The shallow state isn't the lowest that was found. A structure with one of the layer's guests under the face lies 0.11 eV lower, in rev-vdW-DF2 on the structures' mesh, and such structures weren't sought for themselves. The top before the shallow state may be too high, as another route couldn't be settled in DFT. Its proposed saddle didn't converge. The top before the deep state has a whole plane of the film shifted sideways by 0.3 Å, so its energy may depend on the slab's size.", "rev-vdW-DF2": 0.66, "RPBE": 0.72, "BEEF-vdW": 0.68, "r²SCAN+rVV10": 0.71}], "agreement": {"margin": 0.05, "all methods": {"on_each_member's_sign": {"agree": 3, "disagree": 0}, "on_each_pair's_order": {"agree": 3, "disagree": 0}}, "RPBE against rev-vdW-DF2": {"on_each_member's_sign": {"agree": 3, "disagree": 0}, "on_each_pair's_order": {"agree": 3, "disagree": 0}, "mean_difference": -0.0567, "mean_absolute_difference_as_percent_of_the_mean_size": 7.6, "mean_absolute_difference_in_changes_between_members_as_percent_of_their_mean_size": 17.6}, "BEEF-vdW against rev-vdW-DF2": {"on_each_member's_sign": {"agree": 3, "disagree": 0}, "on_each_pair's_order": {"agree": 3, "disagree": 0}, "mean_difference": -0.127, "mean_absolute_difference_as_percent_of_the_mean_size": 10.9, "mean_absolute_difference_in_changes_between_members_as_percent_of_their_mean_size": 22.5}, "r²SCAN+rVV10 against rev-vdW-DF2": {"on_each_member's_sign": {"agree": 3, "disagree": 0}, "on_each_pair's_order": {"agree": 3, "disagree": 0}, "mean_difference": 0.02, "mean_absolute_difference_as_percent_of_the_mean_size": 2.1, "mean_absolute_difference_in_changes_between_members_as_percent_of_their_mean_size": 5.9}}}, {"quantity": "the barrier from the shallow state to the deep state, in eV", "methods_and_checks": ["Plane-wave PAW DFT in VASP 6.6.1, with its usual datasets at 450 eV. rev-vdW-DF2 made the structures, from the proposals of the learned potential PET-MAD. RPBE, BEEF-vdW and r²SCAN+rVV10 are single points on those, with all lengths scaled to each one's own lattice. The face is an ideal one, in a small cell with no other defect, and energies are electronic unless they say otherwise. The shallow zone is the first 2 to 3 Å under the face, and the deep one the next as many. The values are for one atom going under, while any others stay on the face. Our check against measurements, mostly quoted ones, had only lone atoms in pure metals, with no halogen and only two on a lattice site. It added the interstitials' zero-point energies. For the deepest H's energy against the enthalpy of solution in the bulk, in 14 cases (H), rev-vdW-DF2 was off by a mean 0.11 eV (24% of their mean size), and by 21% in the changes between them, which met our mark. The first figure is 42% in RPBE, 52% in BEEF-vdW and 23% in r²SCAN+rVV10. For the face's state against the deepest, beside the enthalpy of segregation, in 15 cases (C, S, Si and H), rev-vdW-DF2 was off by a mean 0.29 eV (23% of their mean size), and by 56% in the changes between them, which missed our mark. The first figure is 25% in RPBE, 25% in BEEF-vdW and 30% in r²SCAN+rVV10. Those on a lattice site were off by 0.70 eV (50%) and 0.75 eV (79%), against measurements that we had marked beforehand as weak. For the barriers against measured ones, most of which are of diffusion in the bulk and were set beside the inner hop's, in 15 cases (C, H, N and O), rev-vdW-DF2 was off by a mean 0.24 eV (18% of their mean size), and by 34% in the changes between them, which missed our mark. The first figure is 17% in RPBE, 19% in BEEF-vdW and 19% in r²SCAN+rVV10."], "members": [{"member": "1.7 on each nm²", "rev-vdW-DF2": 1.96, "RPBE": 1.85, "BEEF-vdW": 1.83, "r²SCAN+rVV10": 2.06}, {"member": "5.2 on each nm²", "rev-vdW-DF2": 1.91, "RPBE": 1.81, "BEEF-vdW": 1.82, "r²SCAN+rVV10": 1.99}, {"member": "10.4 on each nm²", "note": "The state on the face isn't the lowest that was found. A structure with two guests bonded lies 1.37 eV lower, in rev-vdW-DF2 on the structures' mesh, and such structures weren't sought for themselves. The shallow state has a whole plane of the film shifted sideways by 0.3 Å, so its energy may depend on the slab's size. The shallow state isn't the lowest that was found. A structure with one of the layer's guests under the face lies 0.11 eV lower, in rev-vdW-DF2 on the structures' mesh, and such structures weren't sought for themselves. The top before the shallow state may be too high, as another route couldn't be settled in DFT. Its proposed saddle didn't converge. The top before the deep state has a whole plane of the film shifted sideways by 0.3 Å, so its energy may depend on the slab's size.", "rev-vdW-DF2": 0.81, "RPBE": 0.78, "BEEF-vdW": 0.77, "r²SCAN+rVV10": 0.84}], "agreement": {"margin": 0.05, "all methods": {"on_each_member's_sign": {"agree": 3, "disagree": 0}, "on_each_pair's_order": {"agree": 2, "disagree": 0, "too_close_to_tell": 1}}, "RPBE against rev-vdW-DF2": {"on_each_member's_sign": {"agree": 3, "disagree": 0}, "on_each_pair's_order": {"agree": 2, "disagree": 0, "too_close_to_tell": 1}, "mean_difference": -0.08, "mean_absolute_difference_as_percent_of_the_mean_size": 5.1, "mean_absolute_difference_in_changes_between_members_as_percent_of_their_mean_size": 7.0}, "BEEF-vdW against rev-vdW-DF2": {"on_each_member's_sign": {"agree": 3, "disagree": 0}, "on_each_pair's_order": {"agree": 2, "disagree": 0, "too_close_to_tell": 1}, "mean_difference": -0.0867, "mean_absolute_difference_as_percent_of_the_mean_size": 5.6, "mean_absolute_difference_in_changes_between_members_as_percent_of_their_mean_size": 7.8}, "r²SCAN+rVV10 against rev-vdW-DF2": {"on_each_member's_sign": {"agree": 3, "disagree": 0}, "on_each_pair's_order": {"agree": 2, "disagree": 0, "too_close_to_tell": 1}, "mean_difference": 0.07, "mean_absolute_difference_as_percent_of_the_mean_size": 4.5, "mean_absolute_difference_in_changes_between_members_as_percent_of_their_mean_size": 6.1}}}]}